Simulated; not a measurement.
{"formula": "CsRbZrF6", "space_group": "P-31c", "property": "Bader charges", "method": {"name": "r²SCAN, with Bader's analysis of the density", "program": "our DFT code", "known_error": "In our tests on over 100 crystals, our DFT code's and VASP's mean charges of an element differed by 0.01 e in the median, and by about 0.3 e at most, in perchlorates, where our DFT code's match a calculation with all the electrons."}, "notes": ["A Bader charge is not an oxidation state: in a salt it's usually smaller, and in an alloy it also counts how the atoms share the space.", "Our own script averages the atoms' charges, and gives any maximum of the density on a bond between two like atoms of a non-metal or metalloid to those atoms.", "The remaining notes are on the crystal's structure and ground state.", "The gap of a halide in r²SCAN is typically 25 to 35% too narrow, by our tests."], "values": {"mean_charges_e": {"Cs": 0.95, "Rb": 0.93, "Zr": 2.86, "F": -0.79}, "mean_basin_volumes_Å3": {"Cs": 38.2, "Rb": 27.0, "Zr": 9.8, "F": 18.7}}, "structure": {"cell": {"a": 6.77, "c": 10.513}, "sites": [["Cs", "2b", 0, 0, 0], ["Rb", "2c", "1/3", "2/3", 0.25], ["Zr", "2d", "2/3", "1/3", 0.25], ["F", "12i", 0.0837, 0.4211, 0.6431]], "relaxed_in": "r²SCAN", "starting_structure": "a calculated one from the Alexandria database"}, "ground_state": {"method": "r²SCAN", "program": "our DFT code", "energy_above_hull_meV_per_atom": 43, "magnetic_order": "none"}, "notes_on_the_results": {"notes": ["The basins leave out 10% of the cell, where the density is under 0.001 electrons per bohr³."]}, "run_times": {"this_property": ["Our DFT code, r²SCAN single point with Bader charges (18 atoms, 144 k-points): 28 s on 4 vCPUs (Intel Xeon)."]}}